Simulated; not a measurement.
{"formula": "Y3NiPt2In3", "space_group": "P-62m", "property": "optical response and colour of a metal", "method": {"name": "r²SCAN", "program": "dft", "known_error": "In our tests on 21 metals, its reflectance near 633 nm missed the measured one by 4 percentage points in the median, but by 19 to 28 in copper, TiN and AuAl₂, and in an earlier test by 38 in VN."}, "notes": ["The spectrum is that of independent particles, without local fields or spin–orbit coupling. The free electrons' damping isn't calculated, but taken as 0.1 eV. The transitions between bands are smeared by 0.1 eV, and their lifetimes, which would smooth peaks and dips, are left out.", "A reflectance is a flat surface's at normal incidence, and the colour is that of its mirror reflection in daylight. They and ε are means over polarisations. The film is free-standing and has that mean ε, and the sunlight is AM1.5G. The sphere is far smaller than the wavelength, and a value for a range is a mean over photon energy. The dip is the lowest clear local minimum from 390 to 750 nm, and its place is only rough.", "The lowest plasmon is taken as the first energy at which ε₁ rises through zero with an ε₂ under 2, or under 5 if that zero is sharp. The strongest peak of energy loss can lie far higher. Over 8 eV ε₁ often grazes zero, so the plasmon can be many eV wide, and another zero could have counted. Its energy hasn't been tested against measurement."], "values": {"unscreened_plasma_energy_of_free_electrons_eV": 3.95, "least_unscreened_plasma_energy_over_polarisations_eV": 3.09, "polarisation_of_plasmon_and_onset": "along c", "lowest_plasmon_eV": 13.04, "interband_onset_eV": null, "reflectance_percent": {"450 nm": 49, "550 nm": 56, "633 nm": 49, "650 nm": 47}, "permittivity_at_633_nm": {"ε1": 6.2, "ε2": 19}, "dip_in_reflectance": {"wavelength_nm": 670, "reflectance_percent": 47}, "interband_ε2": {"0.5 eV": 32, "0.75 eV": 25, "1 eV": 20, "1.25 eV": 29, "1.5 eV": 24, "2 eV": 20, "3 eV": 12, "5 eV": 7.7}, "colour_CIELAB": {"L*": 78, "a*": -4, "b*": 5, "C*": 6}, "sunlight_absorbed_by_an_opaque_piece_percent": 44, "daylight_through_a_10_nm_film_percent": 23, "width_of_hyperbolic_range_eV": 0.0, "absorption_of_a_small_sphere_in_water_um2_per_um3": {"400 to 700 nm": 16, "700 to 1350 nm": 6.3}, "mean_interband_ε2_from_800_to_2500_nm": 25}, "structure": {"cell": {"a": 7.625, "c": 3.759}, "sites": [["Y", "3f", 0.4107, 0, 0], ["Ni", "1a", 0, 0, 0], ["Pt", "2d", "1/3", "2/3", 0.5], ["In", "3g", 0.7532, 0, 0.5]], "relaxed_in": "r²SCAN", "starting_structure": "a calculated one from the Open Quantum Materials Database"}, "ground_state": {"method": "r²SCAN", "program": "dft", "energy_above_hull_meV_per_atom": 0, "magnetic_order": "none"}, "notes_on_the_results": {"notes": ["The DFT code found the electrons' ground state again for the spectrum, with its own PAW datasets, at the structure that an earlier build had relaxed. The spectrum's ε₁ includes, at each photon energy, the part from the empty bands above those that are summed, and from the atoms' cores where their datasets allow that.", "The free electrons' plasma energy is 3.95 eV (3.1 across c and 5.3 along c). The plasmon is given for light polarised along c, where the crystal conducts best. That polarisation's ε₁ first rises through zero at 1.31 eV, but with an ε₂ of 15 that is too damped to count as a plasmon. The lowest zero that is sharp, or has little loss, is the plasmon at 13.04 eV.", "Up to 8 eV, the mean ε₂ of the transitions between bands has local peaks of 29 at 1.3 eV and 23 at 2.1 eV. For light polarised along c, the ε₂ of the transitions between bands is already over 1 at 0.3 eV, the lowest energy that is looked at, so no onset is given. A clear window, in which it stays under 1 just above the plasmon, is looked for only where the plasmon lies under 5 eV.", "Between 0.5 and 5 eV, a small sphere of it in water absorbs with its most prominent peak at 1.76 eV, where its cross-section for each volume is 11 μm² per μm³ and ε is −0.60 + 16i for the polarisation that absorbs most. By 5 eV that cross-section has risen further, to 70. The sphere's plasmon needs ε₁ near −3.5 and a small ε₂.", "From 0.89 eV to 1.30 eV, ε₁ is negative for one polarisation and positive for another, and that is the widest of several such stretches. But to count as hyperbolic it has to be larger in size than ε₂ in both, and no such range is 0.05 eV wide. Within that stretch it comes nearest at 1.09 eV, where ε is 11 + 28i across c and −6.2 + 15i along c."]}, "run_times": {"this_property": ["r²SCAN single point with independent-particle optics (9 atoms, 432 k-points, 88 empty bands, k·p interpolation between the k-points): 28 s on 16 vCPUs (Intel Xeon)."]}}